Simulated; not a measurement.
{"formula": "C10H10N6", "space_group": "P-1", "property": "electric field gradients and quadrupole couplings", "method": {"name": "r²SCAN+rVV10", "program": "dft", "known_error": "In our tests on 74 crystals, 83 quadrupole couplings of various elements lay typically 10% from the measured ones, and within 25% four times in five, though small ones can be far off."}, "notes": ["The gradients are for atoms at rest. Vzz is the tensor's principal value of largest size. A coupling is the size of eQVzz/h, for the isotope's tabulated quadrupole moment Q (Stone, IAEA, INDC(NDS)-0833, 2021). A site's number counts its element's sites in the structure's order.", "Our tests had no ²H, and no ¹⁴N in a molecule. Where water or a CH₃, NH₃ or NH₄ group turns, a measured coupling is an average, and can be far smaller.", "The remaining notes are on the crystal's structure and ground state.", "In a crystal of molecules, the gap in r²SCAN+rVV10 was typically 35 to 45% narrower than by G₀W₀ in our tests."], "caution": "Some of these results are doubtful; see the notes after them.", "structure": {"cell": {"a": 7.573, "b": 7.685, "c": 9.377, "alpha": 97.59, "beta": 101.68, "gamma": 109.63}, "sites": [["C", "2i", 0.0631, 0.3313, 0.3126], ["C", "2i", 0.0877, 0.3016, 0.0451], ["C", "2i", 0.1763, 0.9304, 0.3426], ["C", "2i", 0.2128, 0.4148, 0.9775], ["C", "2i", 0.2372, 0.1978, 0.4979], ["C", "2i", 0.2713, 0.0325, 0.4899], ["C", "2i", 0.282, 0.8916, 0.8175], ["C", "2i", 0.3355, 0.5728, 0.0916], ["C", "2i", 0.4166, 0.7076, 0.721], ["C", "2i", 0.4599, 0.8805, 0.8183], ["H", "2i", -0.0283, 0.1653, 1.0012], ["H", "2i", 0.1202, 0.4534, 0.4057], ["H", "2i", 0.1714, 0.7941, 0.2907], ["H", "2i", 0.2131, 0.3878, 0.8618], ["H", "2i", 0.2402, 1.0002, 0.869], ["H", "2i", 0.2783, 0.3194, 0.587], ["H", "2i", 0.3569, 0.9933, 0.5769], ["H", "2i", 0.4538, 0.6953, 0.085], ["H", "2i", 0.399, 0.0149, 0.1234], ["H", "2i", 0.5153, 0.6454, 0.6896], ["N", "2i", 0.0908, 0.0253, 0.2631], ["N", "2i", 0.1295, 0.188, 0.3602], ["N", "2i", 0.1463, 0.7317, 0.7239], ["N", "2i", 0.1376, 0.3936, 0.1898], ["N", "2i", 0.226, 0.6164, 0.6639], ["N", "2i", 0.2911, 0.5599, 0.2209]], "relaxed_in": "r²SCAN+rVV10", "starting_structure": "a measured one from the Crystallography Open Database"}, "values": {"sites": {"C1": {"Vzz_1e21_V_per_m2": -3.61, "asymmetry": 0.04}, "C2": {"Vzz_1e21_V_per_m2": -2.66, "asymmetry": 0.11}, "C3": {"Vzz_1e21_V_per_m2": -2.16, "asymmetry": 0.96}, "C4": {"Vzz_1e21_V_per_m2": 1.62, "asymmetry": 0.29}, "C5": {"Vzz_1e21_V_per_m2": -2.77, "asymmetry": 0.09}, "C6": {"Vzz_1e21_V_per_m2": 1.65, "asymmetry": 0.38}, "C7": {"Vzz_1e21_V_per_m2": -2.6, "asymmetry": 0.13}, "C8": {"Vzz_1e21_V_per_m2": 1.81, "asymmetry": 0.95}, "C9": {"Vzz_1e21_V_per_m2": 1.95, "asymmetry": 0.99}, "C10": {"Vzz_1e21_V_per_m2": 1.54, "asymmetry": 0.3}, "H1": {"Vzz_1e21_V_per_m2": 2.97, "asymmetry": 0.08, "isotope": "2H", "quadrupole_coupling_size_MHz": 0.205, "highest_NQR_line_MHz": 0.158}, "H2": {"Vzz_1e21_V_per_m2": 2.43, "asymmetry": 0.02, "isotope": "2H", "quadrupole_coupling_size_MHz": 0.168, "highest_NQR_line_MHz": 0.127}, "H3": {"Vzz_1e21_V_per_m2": 2.83, "asymmetry": 0.07, "isotope": "2H", "quadrupole_coupling_size_MHz": 0.196, "highest_NQR_line_MHz": 0.15}, "H4": {"Vzz_1e21_V_per_m2": 3.0, "asymmetry": 0.06, "isotope": "2H", "quadrupole_coupling_size_MHz": 0.207, "highest_NQR_line_MHz": 0.158}, "H5": {"Vzz_1e21_V_per_m2": 2.89, "asymmetry": 0.07, "isotope": "2H", "quadrupole_coupling_size_MHz": 0.199, "highest_NQR_line_MHz": 0.153}, "H6": {"Vzz_1e21_V_per_m2": 2.93, "asymmetry": 0.08, "isotope": "2H", "quadrupole_coupling_size_MHz": 0.203, "highest_NQR_line_MHz": 0.156}, "H7": {"Vzz_1e21_V_per_m2": 2.99, "asymmetry": 0.06, "isotope": "2H", "quadrupole_coupling_size_MHz": 0.207, "highest_NQR_line_MHz": 0.158}, "H8": {"Vzz_1e21_V_per_m2": 2.97, "asymmetry": 0.07, "isotope": "2H", "quadrupole_coupling_size_MHz": 0.206, "highest_NQR_line_MHz": 0.158}, "H9": {"Vzz_1e21_V_per_m2": 3.05, "asymmetry": 0.05, "isotope": "2H", "quadrupole_coupling_size_MHz": 0.211, "highest_NQR_line_MHz": 0.161}, "H10": {"Vzz_1e21_V_per_m2": 2.92, "asymmetry": 0.08, "isotope": "2H", "quadrupole_coupling_size_MHz": 0.202, "highest_NQR_line_MHz": 0.156}, "N1": {"Vzz_1e21_V_per_m2": -8.55, "asymmetry": 0.93, "Vzz_axis": "at 34° to its shortest bond (to C)", "isotope": "14N", "quadrupole_coupling_size_MHz": 4.22, "highest_NQR_line_MHz": 4.15}, "N2": {"Vzz_1e21_V_per_m2": -7.72, "asymmetry": 0.34, "Vzz_axis": "at 89° to its shortest bond (to N)", "isotope": "14N", "quadrupole_coupling_size_MHz": 3.82, "highest_NQR_line_MHz": 3.19}, "N3": {"Vzz_1e21_V_per_m2": -7.62, "asymmetry": 0.35, "Vzz_axis": "at 89° to its shortest bond (to N)", "isotope": "14N", "quadrupole_coupling_size_MHz": 3.77, "highest_NQR_line_MHz": 3.16}, "N4": {"Vzz_1e21_V_per_m2": -7.67, "asymmetry": 0.32, "Vzz_axis": "at 87° to its shortest bond (to C)", "isotope": "14N", "quadrupole_coupling_size_MHz": 3.79, "highest_NQR_line_MHz": 3.15}, "N5": {"Vzz_1e21_V_per_m2": -8.76, "asymmetry": 0.86, "Vzz_axis": "at 33° to its shortest bond (to C)", "isotope": "14N", "quadrupole_coupling_size_MHz": 4.33, "highest_NQR_line_MHz": 4.18}, "N6": {"Vzz_1e21_V_per_m2": -8.9, "asymmetry": 0.85, "Vzz_axis": "at 33° to its shortest bond (to C)", "isotope": "14N", "quadrupole_coupling_size_MHz": 4.4, "highest_NQR_line_MHz": 4.23}}}, "ground_state": {"method": "r²SCAN+rVV10", "program": "dft", "energy_above_hull_meV_per_atom": 292, "magnetic_order": "none"}, "notes_on_the_results": {"notes": ["By Löwdin's projections, N1's p orbital along the axis of Vzz holds 1.54 electrons, and the two across it 1.14 each on average; N5's p orbital along the axis of Vzz holds 1.54 electrons, and the two across it 1.13 each on average; N6's p orbital along the axis of Vzz holds 1.54 electrons, and the two across it 1.12 each on average. These counts move charge from anions to cations, so they compare only between sites with like neighbours, and to about 0.03 electron. In our tests such counts followed large changes of a gradient, but not always those of about 10%.", "Where the asymmetry is near 1, Vzz's sign and axis say little.", "The remaining notes are on the crystal's structure and ground state.", "Its volume ends 7% smaller than in the measured structure from which it began. The calculation leaves out thermal and zero-point expansion."]}, "run_times": {"this_property": ["r²SCAN+rVV10 single point with electric field gradients (52 atoms, 100 k-points): 25 s on 16 vCPUs (AMD EPYC).", "r²SCAN+rVV10 single point (52 atoms, 100 k-points): 30 s on 16 vCPUs (AMD EPYC).", "Together these used 15 vCPU-minutes."]}}